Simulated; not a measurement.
{"material": "Pm-3m Sr₃SnO(110) on Im-3m Ir₃Ge₇(110)", "family": "joints between two conductors", "design": {"substrate": "Ir3Ge7", "film": "Sr3SnO", "fit": 1}, "method": "One abrupt interface between two stoichiometric slabs in vacuum, at 0 K, with the film strained to the substrate. Indices are on the axes of each space group's standard setting. Each crystal was relaxed beforehand in r²SCAN+rVV10 in VASP. The learned potential PET-MAD ranked its faces and endings, and with D3 chose the arrangement, and but for magnetic metals and some other magnets set the film's thinning and inner displacements and each slab's far face, which DFT holds as they are. r²SCAN+rVV10 in our DFT code (PAW, 480 eV, dipole correction) relaxed up to 6 Å on each side of the interface, and the same atoms of each slab alone, for up to three pairs of endings. The values are those of the pair with the highest work of separation less the cost of its two cuts, which is the potential's less what the bare slabs gain in DFT.", "check_against_measurements": {"summary": "The works were compared with published values for 30 pairs. The 6 pairs of solid elements, whose values rest on estimated surface energies, were 0.27 J/m² off (root mean square), but the 24 of a metal on a carbide, nitride or boride, mostly measured as liquid drops and then raised by 28% (the median by which the solid metals' calculated surface energies exceed their liquids' measured surface tensions), were 1.3 J/m² too high on average, and their differences hardly beat predicting none (1.15 against 1.26 J/m²). The work functions of 41 faces, nearly all of elements, were 0.31 eV off, and 0.11 eV too low on average. Works between other compounds, and the distance, are unchecked. About a fifth of the library was added after this comparison: most of its magnets, ordered alloys and semimetals, every crystal of over 24 atoms, and those with Pr, Nd or a noble gas.", "properties": {"work of separation": {"bar": "missed, with an error in a change of 1.18 J/m², against a bar of 0.45 and 1.44 for predicting no change", "least_change_taken_as_resolved": "1.45 J/m²"}, "contact potential": {"bar": "missed, with an error in a change of 0.41 eV, against a bar of 0.30 and 0.82 for predicting no change", "least_change_taken_as_resolved": "0.45 eV"}}}, "warnings": ["Nothing tests how far the two crystals would react in time, or whether this interface could be grown. Other faces, endings or oxygen contents can give very different values."], "caution": "Some of these results are doubtful; see the notes after them.", "substrate": {"formula": "Ir3Ge7", "space_group": "Im-3m", "lattice_lengths_A": [8.674, 8.674, 8.674], "face": "(110)", "cells_in_the_ending": 1, "outer_planes_before_relaxing": "Ir₂Ge₂, Ge₂ at 1.0 Å, Ir₂Ge₂ at 2.0 Å, Ge₂ at 2.5 Å", "on_the_relaxed_bare_face": "each element's outermost atom lies at a depth of 0.0 Å for Ge and 0.3 Å for Ir", "bare_work_function_eV": 4.79}, "film": {"formula": "Sr3SnO", "space_group": "Pm-3m", "lattice_lengths_A": [5.131, 5.131, 5.131], "face": "(110)", "cells_in_the_ending": 1, "outer_planes_before_relaxing": "Sr, SrSnO at 1.8 Å (the cut goes through a plane of Sr₂, and leaves it partly filled, with Sr)", "on_the_relaxed_bare_face": "each element's outermost atom lies at a depth of 0.0 Å for Sr, 1.4 Å for O and 1.6 Å for Sn", "note": "The lattice lengths are the unstrained crystal's, and the bare levels the strained film's.", "bare_work_function_eV": 1.93}, "fit": "3 cells of Sr₃SnO(110) on 2 of Ir₃Ge₇(110), with [1-11] along [001], in 106.4 Å² and 140 atoms; the film is strained by −2.4% and −2.4% in the plane and +1.3% along its normal", "values": {"work_of_separation_J_per_m2": 1.7, "shortest_distance_across_A": 2.84, "contact_potential_eV": -2.86}, "standard_errors": {}, "definitions": {"work_of_separation_J_per_m2": "The energy to part the interface into two relaxed slabs, with the film still strained.", "shortest_distance_across_A": "The shortest distance between an atom of the substrate and one of the film.", "contact_potential_eV": "The film's work function less the substrate's, on the bare faces that join."}, "search": ["the learned potential PET-MAD, with D3's dispersion, relaxed 32 placings of 3 pairs of endings, and has a work of separation of 1.64 J/m² for this one", "Ir₃Ge₇ ends, before relaxing and in one cell of its face, in Ir₂Ge₂, Ge₂ at 1.0 Å, Ir₂Ge₂ at 2.0 Å, Ge₂ at 2.5 Å", "Sr₃SnO ends, before relaxing and in one cell of its face, in Sr, SrSnO at 1.8 Å (the cut goes through a plane of Sr₂, and leaves it partly filled, with Sr)"], "other_endings": ["in the same DFT with Ir₃Ge₇ ending in Ge₂, Ir₂Ge₄ at 1.5 Å, which ranks 0.09 J/m² behind: contact potential −2.66 eV and work of separation 1.56 J/m², with a bare work function of 4.59 eV for Ir₃Ge₇ and Sn–Ge nearest across (its joined cell's furthest atom, of Ge, moved 2.60 Å; less sure, for a rearranged joined cell, a rearranged bare slab and the start of a reaction or of mixing)", "in the same DFT with Ir₃Ge₇ ending in Ge, Ir₂Ge₂ at 1.0 Å, Ge₂ at 1.5 Å (the cut goes through a plane of Ge₂, and leaves it partly filled, with Ge), which ranks 0.23 J/m² behind: contact potential −2.81 eV and work of separation 1.45 J/m², with a bare work function of 4.74 eV for Ir₃Ge₇ and Sn–Ge nearest across (its joined cell's furthest atom, of Ge, moved 2.50 Å; less sure, for a rearranged joined cell and the start of a reaction or of mixing)"], "bonding": "shortest distance across 2.84 Å (Sn–Ge, the film's atom first); contacts within 1.17 times their covalent radii and 0.7 Å of both atoms' shortest: Sn–Ge 1.9 per nm² at 2.84–2.93 Å, Sn–Ir 0.9 per nm² at 2.88 Å, Sr–Ge 14.1 per nm² at 2.91–3.67 Å, Sr–Ir 7.5 per nm² at 2.96–3.70 Å", "structure": {"cell_A": [[5.008, 7.082, 0.0], [-10.016, 7.082, 0.0], [0.0, 0.0, 40.32]], "symbols": "Ge Ge Ir Ir Ge Ge Ge Ge Ge Ge Ge Ge Ir Ir Ge Ge Ir Ir Ge Ge Ge Ge Ir Ir Ge Ge Ge Ge Ge Ge Ge Ge Ir Ir Ge Ge Ir Ir Ge Ge Ge Ge Ir Ir Ge Ge Ge Ge Ge Ge Ge Ge Ir Ir Ge Ge Ir Ir Ge Ge Ge Ge Ir Ir Ge Ge Ge Ge Ge Ge Ge Ge Ir Ir Ge Ge Ir Ir Ge Ge Sr Sr Sn O Sr Sr Sr Sn O Sr Sr Sr Sn O Sr Sr Sr Sn O Sr Sr Sr Sn O Sr Sr Sr Sn O Sr Sr Sr Sn O Sr Sr Sr Sn O Sr Sr Sr Sn O Sr Sr Sr Sn O Sr Sr Sr Sn O Sr Sr Sr Sn O Sr", "substrate_atoms": 80, "positions_from_the_learned_potential_A": [[1.38, 4.33, 6.58], [-6.38, 9.81, 6.59], [3.33, 4.71, 8.31], [-8.34, 9.45, 8.31], [-4.93, 7.09, 8.05], [-7.61, 7.07, 8.05], [-1.7, 4.81, 8.05], [-0.81, 2.28, 8.05], [-6.22, 9.71, 9.63], [1.21, 4.45, 9.63], [4.18, 5.92, 10.24], [0.82, 1.16, 10.24], [-0.82, 5.89, 10.31], [-4.19, 8.28, 10.3], [-1.25, 3.54, 11.14], [-6.26, 7.09, 11.14], [0.8, 4.74, 12.23], [-5.81, 9.42, 12.23], [-6.67, 11.81, 12.26], [1.67, 2.36, 12.26], [-3.76, 7.97, 12.78], [-1.25, 6.2, 12.78], [-9.21, 8.22, 14.29], [4.2, 5.95, 14.32], [0.01, 3.53, 14.31], [-5.05, 10.61, 14.36], [-6.67, 8.26, 14.33], [1.71, 5.88, 14.3], [-1.25, 6.18, 15.74], [-3.7, 7.95, 15.9], [-8.29, 9.52, 16.42], [-6.68, 11.75, 16.59], [-5.74, 9.35, 16.38], [0.8, 4.78, 16.3], [-6.2, 6.99, 17.51], [-1.35, 3.56, 17.6], [-4.09, 8.15, 18.34], [-0.88, 5.96, 18.11], [0.67, 1.03, 18.36], [-5.78, 12.95, 18.86], [-1.12, 11.42, 6.58], [1.14, 9.81, 6.59], [-4.18, 4.71, 8.31], [-0.83, 9.45, 8.31], [2.59, 7.09, 8.05], [-0.09, 7.07, 8.05], [-4.2, 11.89, 8.05], [-3.32, 9.36, 8.05], [1.29, 9.71, 9.63], [-1.29, 11.53, 9.63], [-3.33, 5.92, 10.24], [-1.68, 8.24, 10.24], [-8.33, 5.89, 10.31], [3.32, 8.28, 10.3], [-3.76, 10.63, 11.14], [1.25, 7.09, 11.14], [-1.7, 11.83, 12.23], [1.7, 9.42, 12.23], [-4.17, 4.73, 12.26], [-0.84, 9.44, 12.26], [-1.25, 0.89, 12.78], [-3.76, 13.28, 12.78], [-1.7, 8.21, 14.27], [-3.31, 5.95, 14.31], [-2.54, 10.61, 14.3], [-2.49, 3.54, 14.29], [0.85, 8.24, 14.28], [-5.82, 5.91, 14.29], [-3.76, 13.24, 15.76], [-1.19, 0.86, 15.93], [-0.78, 9.54, 16.29], [-4.16, 4.7, 16.48], [-3.24, 2.33, 16.28], [-6.72, 4.78, 16.28], [1.23, 7.17, 17.29], [-3.85, 10.58, 17.73], [3.3, 8.28, 18.37], [-3.39, 13.0, 18.13], [-1.63, 8.24, 18.27], [-3.19, 5.84, 18.8], [0.08, 0.8, 33.74], [-6.36, 11.8, 32.5], [-7.94, 5.93, 32.16], [3.2, 7.21, 32.33], [-7.1, 8.88, 30.63], [-0.47, 0.6, 30.3], [-7.82, 5.97, 28.61], [-6.23, 11.84, 28.6], [-8.7, 8.31, 28.61], [-0.35, 0.64, 26.78], [-7.02, 8.91, 26.78], [-6.09, 11.9, 24.96], [-7.85, 5.98, 24.91], [2.98, 7.13, 24.98], [-7.23, 9.02, 23.17], [-0.46, 0.72, 22.92], [-8.05, 6.04, 21.1], [-6.25, 11.86, 21.49], [-8.64, 8.49, 21.36], [-6.77, 9.31, 19.56], [-1.59, 5.52, 33.74], [-3.02, 2.36, 32.5], [0.41, 3.57, 32.16], [-3.48, 4.85, 32.33], [1.25, 6.52, 30.63], [-2.14, 5.32, 30.3], [0.52, 3.61, 28.61], [-2.9, 2.4, 28.6], [-0.35, 5.95, 28.61], [-2.01, 5.37, 26.78], [1.32, 6.55, 26.78], [-2.88, 2.38, 24.94], [0.4, 3.54, 25.03], [-3.71, 4.76, 24.91], [1.16, 6.33, 23.38], [-2.13, 5.17, 22.92], [0.03, 3.41, 20.68], [-3.02, 2.31, 21.06], [-0.32, 5.83, 21.59], [1.42, 6.39, 20.09], [-3.26, 10.24, 33.74], [-4.69, 7.08, 32.5], [-1.26, 8.29, 32.16], [-5.15, 9.57, 32.33], [-5.43, 4.16, 30.63], [-3.81, 10.04, 30.3], [-1.15, 8.33, 28.61], [-4.56, 7.12, 28.6], [-2.02, 10.68, 28.61], [-3.68, 10.09, 26.78], [-5.35, 4.19, 26.78], [-4.52, 7.15, 24.88], [-1.24, 8.31, 24.94], [-5.36, 9.5, 24.92], [-5.44, 4.16, 23.07], [-3.73, 10.08, 22.91], [-1.38, 8.14, 21.28], [-4.57, 7.08, 20.99], [-1.98, 10.7, 21.4], [-0.72, 11.08, 19.36]], "relaxed_positions_A": [[1.38, 4.33, 6.58], [-6.38, 9.81, 6.59], [3.33, 4.71, 8.31], [-8.34, 9.45, 8.31], [-4.93, 7.09, 8.05], [-7.61, 7.07, 8.05], [-1.7, 4.81, 8.05], [-0.81, 2.28, 8.05], [-6.22, 9.71, 9.63], [1.21, 4.45, 9.63], [4.18, 5.92, 10.24], [0.82, 1.16, 10.24], [-0.82, 5.89, 10.31], [-4.19, 8.28, 10.3], [-1.25, 3.54, 11.14], [-6.26, 7.09, 11.14], [0.8, 4.74, 12.23], [-5.81, 9.42, 12.23], [-6.67, 11.81, 12.26], [1.67, 2.36, 12.26], [-3.76, 7.97, 12.78], [-1.25, 6.2, 12.78], [-9.21, 8.22, 14.31], [4.2, 5.94, 14.33], [0.01, 3.53, 14.31], [-5.05, 10.62, 14.34], [-6.68, 8.26, 14.32], [1.7, 5.87, 14.3], [-1.25, 6.18, 15.74], [-3.69, 7.94, 15.89], [-8.26, 9.52, 16.37], [-6.67, 11.76, 16.54], [-5.73, 9.35, 16.36], [0.8, 4.76, 16.32], [-6.2, 7.01, 17.5], [-1.32, 3.56, 17.56], [-4.1, 8.17, 18.35], [-0.88, 5.95, 18.11], [0.69, 1.03, 18.36], [-5.76, 12.97, 18.84], [-1.12, 11.42, 6.58], [1.14, 9.81, 6.59], [-4.18, 4.71, 8.31], [-0.83, 9.45, 8.31], [2.59, 7.09, 8.05], [-0.09, 7.07, 8.05], [-4.2, 11.89, 8.05], [-3.32, 9.36, 8.05], [1.29, 9.71, 9.63], [-1.29, 11.53, 9.63], [-3.33, 5.92, 10.24], [-1.68, 8.24, 10.24], [-8.33, 5.89, 10.31], [3.32, 8.28, 10.3], [-3.76, 10.63, 11.14], [1.25, 7.09, 11.14], [-1.7, 11.83, 12.23], [1.7, 9.42, 12.23], [-4.17, 4.73, 12.26], [-0.84, 9.44, 12.26], [-1.25, 0.89, 12.78], [-3.76, 13.28, 12.78], [-1.7, 8.22, 14.28], [-3.31, 5.94, 14.31], [-2.53, 10.61, 14.29], [-2.51, 3.56, 14.29], [0.84, 8.24, 14.28], [-5.82, 5.89, 14.29], [-3.77, 13.26, 15.76], [-1.22, 0.85, 15.91], [-0.77, 9.55, 16.25], [-4.16, 4.71, 16.43], [-3.25, 2.33, 16.3], [-6.73, 4.78, 16.29], [1.24, 7.16, 17.26], [-3.81, 10.6, 17.64], [3.33, 8.25, 18.34], [-3.39, 13.01, 18.13], [-1.67, 8.21, 18.22], [-3.19, 5.91, 18.81], [0.08, 0.78, 33.7], [-6.36, 11.79, 32.46], [-7.94, 5.92, 32.12], [3.2, 7.2, 32.3], [-7.09, 8.87, 30.59], [-0.47, 0.59, 30.27], [-7.82, 5.96, 28.57], [-6.23, 11.83, 28.57], [-8.69, 8.3, 28.57], [-0.34, 0.63, 26.74], [-7.02, 8.89, 26.74], [-6.09, 11.88, 24.93], [-7.85, 5.96, 24.9], [2.99, 7.12, 24.98], [-7.21, 9.01, 23.12], [-0.44, 0.7, 22.89], [-8.02, 6.01, 21.06], [-6.23, 11.88, 21.51], [-8.65, 8.48, 21.35], [-6.76, 9.39, 19.5], [-1.59, 5.5, 33.7], [-3.02, 2.35, 32.46], [0.41, 3.55, 32.12], [-3.48, 4.84, 32.3], [1.26, 6.51, 30.59], [-2.14, 5.31, 30.27], [0.53, 3.6, 28.57], [-2.89, 2.39, 28.57], [-0.35, 5.94, 28.57], [-2.01, 5.35, 26.74], [1.33, 6.53, 26.74], [-2.87, 2.37, 24.91], [0.43, 3.54, 25.04], [-3.71, 4.75, 24.9], [1.16, 6.34, 23.34], [-2.12, 5.16, 22.9], [-0.03, 3.38, 20.63], [-3.07, 2.23, 21.2], [-0.31, 5.8, 21.59], [1.44, 6.38, 20.05], [-3.26, 10.23, 33.7], [-4.69, 7.07, 32.46], [-1.26, 8.28, 32.12], [-5.15, 9.56, 32.3], [-5.42, 4.15, 30.59], [-3.81, 10.03, 30.27], [-1.14, 8.32, 28.57], [-4.56, 7.11, 28.57], [-2.02, 10.66, 28.57], [-3.68, 10.07, 26.74], [-5.35, 4.17, 26.74], [-4.51, 7.14, 24.87], [-1.24, 8.29, 24.93], [-5.35, 9.49, 24.9], [-5.43, 4.15, 23.04], [-3.72, 10.07, 22.86], [-1.38, 8.1, 21.24], [-4.63, 7.09, 20.97], [-1.94, 10.67, 21.38], [-0.57, 10.97, 19.31]], "largest_force_eV_per_A": 0.077}, "notes_on_the_results": {"warnings": ["Sr₃SnO has few states at its Fermi level, which its faces, strain or doping can therefore move, and it's calculated without spin–orbit coupling."]}, "run_times": ["structure search with the learned potential PET-MAD and D3 (140 atoms): 383 s on 16 vCPUs (AMD EPYC).", "r²SCAN+rVV10 relaxation of a slab in our DFT code, 6 runs (80 to 140 atoms): 92 to 818 s each on 16 vCPUs (AMD EPYC).", "r²SCAN+rVV10 single point of a slab in our DFT code, 3 runs (140 atoms): 285 to 435 s each on 60 vCPUs (AMD EPYC, Intel Xeon).", "r²SCAN+rVV10 single point of a slab in our DFT code, 3 runs (80 atoms): 239 to 282 s each on 16 vCPUs (AMD EPYC).", "r²SCAN+rVV10 relaxation of a slab in our DFT code (60 atoms): 202 s on 16 vCPUs (AMD EPYC).", "r²SCAN+rVV10 single point of a slab in our DFT code (60 atoms): 366 s on 16 vCPUs (AMD EPYC)."]}